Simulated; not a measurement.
{"formula": "ZnSb", "space_group": "Pbca", "property": "relaxed structure and ground state", "method": {"name": "PBE+D3", "program": "dft", "in_general": "The crystal is relaxed with density functional theory in a plane-wave PAW code, using PBE+D3, with spin. That is PBE, a GGA functional, with the D3(BJ) correction for dispersion forces. DFT starts from a learned potential's guess (PET-MAD or PET-OMat) where that lies near the starting structure, and from the starting structure too where the guess goes far. A few collinear magnetic orders are tried wherever a moment survives, and the relaxation keeps the starting symmetry unless such an order lowers it. All this is at 0 K, for perfectly ordered crystals, without zero-point energy, spin–orbit coupling or a Hubbard U."}, "structure": {"cell": {"a": 6.173, "b": 7.686, "c": 8.062}, "sites": [["Zn", "8c", 0.0429, 0.1068, 0.1277], ["Sb", "8c", 0.1433, 0.5846, 0.89]], "relaxed_in": "PBE+D3", "starting_structure": "a measured one from the Crystallography Open Database", "before_relaxation": {"space_group": "Pbca", "cell": {"a": 6.218, "b": 7.741, "c": 8.115}, "sites": [["Zn", "8c", 0.0461, 0.1115, 0.1327], ["Sb", "8c", 0.142, 0.5841, 0.8917]]}}, "values": {"volume_Å3_per_atom": 23.91, "density_g_per_cm3": 6.5, "formation_energy_eV_per_atom": 0.011, "band_gap_eV": 0.0, "magnetic_order": "none"}, "measured": ["Measured at an unlisted temperature: a = 6.218 Å, b = 7.741 Å and c = 8.115 Å (Wyckoff, Crystal Structures, volume 1, 1963; COD 9008882). The relaxed volume is 2.1% smaller. In the measured cell, the relaxed fractional coordinates put every atom within 0.06 Å of its measured place. One Zn atom's nearest Zn in the measured crystal lies at 2.82 Å, and in the relaxed one those two lie 2.69 Å apart. Either the calculation or the measurement may be at fault, since published coordinates are often much less sure than the cell."], "notes_on_the_results": {"notes": ["Relaxed ZnSb: space group Pbca, 16 atoms in the primitive cell, 23.91 Å³ per atom, 6.50 g/cm³", "Neighbours: Zn has 4 Sb at 2.64 to 2.88 Å and 1 Zn at 2.69 Å. Sb has 4 Zn at 2.64 to 2.88 Å and 1 Sb at 2.82 Å.", "Formation energy: 0.011 eV per atom, from hcp Zn (space group P6_3/mmc) and rhombohedral Sb (space group R-3m).", "Magnetism: no moments survive from a start with parallel spins.", "Band gap (PBE+D3): none, or under 0.05 eV, as the valence and conduction bands touch or nearly do. The density of states at the Fermi level, averaged over about 0.1 eV, is under 0.02 per eV per atom."]}, "run_times": {"this_calculation": ["PBE+D3 single point, 3 runs (16 atoms): from 11 s (120 k-points) to 13 s (128 k-points) on 4 vCPUs (AMD EPYC), summing to 37 s.", "PBE+D3 relaxation (16 atoms, 48 k-points, 7 steps): 47 s on 4 vCPUs (AMD EPYC).", "PBE+D3 single point with band energies, 2 runs (16 atoms, 72 k-points): 13 s (bands at 94 k-points) and 32 s (bands at 359 k-points) on 16 vCPUs (AMD EPYC).", "PBE+D3 single point with band energies, 3 runs (16 atoms, 72 k-points): from 18 s (bands at 36 k-points) to 28 s (bands at 49 k-points) on 4 vCPUs (AMD EPYC), summing to 68 s.", "s-dftd3, D3 dispersion energies at several volumes (16 atoms): 2 s on 4 vCPUs (AMD EPYC).", "Together these used 22 vCPU-minutes."]}}